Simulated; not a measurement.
{"formula": "NdAgPb", "space_group": "P6_3mc", "property": "orbital make-up of the electronic states", "method": {"name": "r²SCAN, with Löwdin's projections of the states", "program": "our DFT code", "known_error": "In our tests on 61 crystals, our DFT code and VASP agreed within 0.05 eV on a centre and 1 point on a share nine times in ten, but another choice of orbitals often changes a share by 10 to 60% of itself, and typically moves a centre by 0.1 eV, or by 0.3 for an early metal's d and 0.7 for a metal's p."}, "notes": ["Our DFT code projects the states on free atoms' orbitals, made orthogonal by Löwdin's method, and our own script averages over energy, so counts and shares are approximate.", "A shell's centre is the mean energy of the middle 80% of its filled states, over all its element's atoms, and its marks are the means around their 10% and 90% points. Its count includes its share of the bonds, so a formally empty shell has one too.", "Energies are from the Fermi level, and states are counted down to −12 eV, or −17 for Nd 5d, Pb 6s and Pb 6p. A shell may have gaps between its marks, so its centre is a mean and needn't be a level. Weight in a distant band can pull a mark far out, and the centre too.", "Densities of states are of both spins, and are converged to about 5%, except beside narrow peaks and in dips. Those at the Fermi level are averaged over about 0.1 eV, so beside a steep edge they take in its tail.", "The rest of the states lies in shells that aren't named, such as most elements' outer s, or in no orbital, as between the atoms. Most metals' empty p shells aren't projected on, so their neighbours' counts and shares take in part of that weight.", "The d shell of Nd is wide enough to take in part of the neighbours' states, so its weight in the filled states and at the Fermi level can be too high.", "These states are calculated without spin–orbit coupling, which would split Pb 6p.", "The remaining notes are on the crystal's structure and ground state.", "Nd is calculated as trivalent, with its 4f electrons held in the core, so their moment and levels are left out. Its PAW file is pslibrary's, regenerated with an added f projector that was set by agreement with VASP.", "The ground state's values with spin–orbit coupling are our DFT code's without it, plus the changes that VASP finds in r²SCAN, since our DFT code can't add it with our PAW files that hold 4f electrons in the core."], "structure": {"cell": {"a": 4.853, "c": 7.733}, "sites": [["Nd", "2a", 0, 0, 0], ["Ag", "2b", "1/3", "2/3", 0.1899], ["Pb", "2b", "1/3", "2/3", 0.7815]], "relaxed_in": "r²SCAN", "starting_structure": "a calculated one from the Materials Project"}, "values": {"filled_shells": {"Nd 5d": {"electrons_per_atom": 2.2, "centre_eV": -2.28, "lower_mark_eV": -6.9, "upper_mark_eV": -0.8}, "Ag 4d": {"electrons_per_atom": 9.8, "centre_eV": -5.3, "lower_mark_eV": -5.6, "upper_mark_eV": -4.8}, "Pb 6s": {"electrons_per_atom": 1.5, "centre_eV": -9.19, "lower_mark_eV": -9.7, "upper_mark_eV": -5.8}, "Pb 6p": {"electrons_per_atom": 3.2, "centre_eV": -2.25, "lower_mark_eV": -5.0, "upper_mark_eV": -1.0}}, "states_at_the_fermi_level_per_eV_per_atom": 0.13, "mean_states_per_eV_per_atom_in_ranges_from_the_fermi_level": {"−1.5 to 0 eV": 0.53, "−0.3 to 0 eV": 0.063, "0 to 0.3 eV": 0.3, "0 to 1.5 eV": 0.52}, "shares_at_the_fermi_level_percent": {"Nd 5d": 68, "Pb 6p": 19, "Ag 4d": 5, "Pb 6s": 1, "the rest": 7}, "states_at_the_fermi_level_per_eV_per_atom_of_its_element": {"Nd 5d": 0.27, "Ag 4d": 0.021, "Pb 6s": 0.002, "Pb 6p": 0.074}}, "ground_state": {"method": "r²SCAN", "program": "our DFT code", "energy_above_hull_meV_per_atom": 0, "magnetic_order_without_4f_moments": "none"}, "notes_on_the_results": {"notes": ["Within 1.5 eV of the Fermi level the density of states, per eV and atom and averaged over about 0.1 eV, is highest (1.33) at −1.20 eV. It stays above half of that from −1.53 to −0.93 eV, which reaches beyond those 1.5 eV. Within 1.5 eV of the Fermi level it is lowest (0.055) at −0.15 eV."]}, "run_times": {"this_property": ["Our DFT code, r²SCAN single point with density of states (6 atoms, 405 k-points, 2,304-point k-mesh for the density of states): 61 s on 4 vCPUs (AMD EPYC)."]}}